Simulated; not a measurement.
{"formula": "ScCuIn", "space_group": "P-62m", "property": "electric field gradients and quadrupole couplings", "method": {"name": "r²SCAN", "program": "dft", "known_error": "In our tests on 74 crystals, 83 quadrupole couplings of various elements lay typically 10% from the measured ones, and within 25% four times in five, though small ones can be far off."}, "notes": ["The gradients are for atoms at rest. Vzz is the tensor's principal value of largest size. A coupling is the size of eQVzz/h, for the isotope's tabulated quadrupole moment Q (Stone, IAEA, INDC(NDS)-0833, 2021). A site's number counts its element's sites in the structure's order.", "Spin–orbit coupling is left out, which can move the gradients at and beside In. In our tests it moved some heavy elements' by next to nothing, and Bi's in Bi₂Se₃ by over half."], "caution": "Some of these results are doubtful; see the notes after them.", "structure": {"cell": {"a": 7.36, "c": 3.531}, "sites": [["Sc", "3f", 0.3998, 0, 0], ["Cu", "1a", 0, 0, 0], ["Cu", "2d", "1/3", "2/3", 0.5], ["In", "3g", 0.7312, 0, 0.5]], "relaxed_in": "r²SCAN", "starting_structure": "a calculated one from the Open Quantum Materials Database"}, "values": {"sites": {"Sc": {"Vzz_1e21_V_per_m2": 0.95, "asymmetry": 0.93, "isotope": "45Sc", "quadrupole_coupling_size_MHz": 5.03, "highest_NQR_line_MHz": 0.978}, "Cu1": {"Vzz_1e21_V_per_m2": 3.32, "asymmetry": 0.0, "Vzz_axis": "along c", "isotope": "63Cu", "quadrupole_coupling_size_MHz": 17.7, "highest_NQR_line_MHz": 8.84}, "Cu2": {"Vzz_1e21_V_per_m2": 1.76, "asymmetry": 0.0, "Vzz_axis": "along c", "isotope": "63Cu", "quadrupole_coupling_size_MHz": 9.37, "highest_NQR_line_MHz": 4.68}, "In": {"Vzz_1e21_V_per_m2": -6.92, "asymmetry": 1.0, "isotope": "115In", "quadrupole_coupling_size_MHz": 129, "highest_NQR_line_MHz": 19.7}}}, "ground_state": {"method": "r²SCAN", "program": "dft", "energy_above_hull_meV_per_atom": 0, "magnetic_order": "none"}, "notes_on_the_results": {"notes": ["At Cu1, a coarser mesh of k-points changes the gradient by 6%.", "By Löwdin's projections, Cu1's d orbitals hold 9.71 electrons, and dxy + dx²−y² − (dxz + dyz)/2 − dz² is 0.00, with z along the axis of Vzz; Cu2's d orbitals hold 9.69 electrons, and dxy + dx²−y² − (dxz + dyz)/2 − dz² is −0.02, with z along the axis of Vzz. These counts move charge from anions to cations, so they compare only between sites with like neighbours, and to about 0.03 electron. A positive imbalance makes Vzz more positive, but uneven p orbitals, which aren't counted, often outweigh it.", "At Sc and In, a coarser mesh of k-points may change the gradient by up to a quarter, or by 0.04 × 10²¹ V/m² where it is small.", "Where the asymmetry is near 1, Vzz's sign and axis say little.", "The remaining notes are on the crystal's structure and ground state.", "Learned potentials relaxed some other structures of this formula and put them higher, and DFT didn't calculate them, so one may still be lower."]}, "run_times": {"this_property": ["r²SCAN single point with electric field gradients (9 atoms, 2,783 k-points): 23 s on 16 vCPUs (AMD EPYC).", "r²SCAN single point with electric field gradients (9 atoms, 1,458 k-points): 52 s on 4 vCPUs (AMD EPYC).", "r²SCAN single point (9 atoms, 686 k-points): 39 s on 4 vCPUs (AMD EPYC).", "Together these used 12 vCPU-minutes."]}}